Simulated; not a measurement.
{"property": "adsorption energy", "adsorbate": "SiH2(NHtBu)2", "adsorbate_name": "bis(tert-butylamino)silane", "adsorbate_formula": "C8H22N2Si", "surface": "α-quartz SiO₂(0001) with 9.7 geminal silanols per nm²", "series": ["Adsorption of the disubstituted silanes, SiH2X2, on α-quartz SiO₂(0001) with 9.7 geminal silanols per nm², changing the group X", "Adsorption of SiH2(NHtBu)2 on hydroxylated SiO₂, changing its form and face"], "definition": "The energy of the slab with one adsorbate, less those of the relaxed clean slab and the free adsorbate, so that a negative one means binding. It has no zero-point, thermal or spin–orbit term.", "method": "Plane-wave PAW DFT, with a dipole correction and Gaussian smearing of 0.01 eV, extrapolated to none. r²SCAN+rVV10 relaxed the slabs at a cutoff of 570 eV with the Γ point. rev-vdW-DF2, RPBE-D3, HSE06-D3 and ωB97M-V are self-consistent single points on those structures, at 510 eV (570 for ωB97M-V). D3 is the dftd3 library's, with zero damping for RPBE and Becke–Johnson damping for HSE06. The free adsorbate is in a box, at Γ, relaxed from a conformer that the learned potential OrbMol chose. The DFT code's cutoffs are the middle of a smooth edge, and its single points have its search for lower electronic states. The slab's runs have no spin, and that with the adsorbate was tested for a magnetic state.", "slab": "The slab was cut from the bulk crystal, with five planes of Si. Its lowest layers are held at the bulk's places, and their cut bonds are capped with OH. Its top was annealed with the learned potential PET-MAD-S 1.6, and r²SCAN+rVV10 then chose among several forms. Its cell has 35 Si, 84 O and 28 H, and one adsorbate on one side, which is 0.70 per nm².", "search": "The learned potential PET-MAD with D3 and another learned potential proposed poses from 240 starts and 48 further moves. DFT took a few steps in 10 trials, and went on to relax 5. The search was for the whole molecule, and didn't look for its reactions, whose products may lie much lower. Starts were put in contact, so a barrier may lie between the gas and a structure here.", "known_errors": "Against 14 measured energies of small molecules on hydroxylated silica, r²SCAN+rVV10 failed our check. It missed them by 0.51 eV on average (95% of their mean), mostly binding too strongly, and changes between like cases by 0.30 eV (326%). The other methods' errors in the energies were 83% in rev-vdW-DF2, 78% in RPBE-D3, 101% in HSE06-D3 and 93% in ωB97M-V. All but one of those cases set a powder against the best site of a small patch of glass, which has deep hollows and strained Si. They leave out additions across a Si–O bond, by a rule made after the first results. On quartz, the one crystal, r²SCAN+rVV10's error was 5%. None of those adsorbates had Si. In 76 adsorptions of molecules on silicon and, less often, its oxide and nitride, mostly weak ones, the mean differences from our values corrected to CCSD(T) were 8% (0.05 eV) for r²SCAN+rVV10, 10% for rev-vdW-DF2, 12% for ωB97M-V, 15% for RPBE-D3 and 17% for HSE06-D3. In 70 random cases, two searches that were at least as thorough as this one differed by over 0.05 eV in five (by up to 1.2 eV, or about 50%), and in a sixth only one of them found a minimum with the molecule whole. So a lower structure is missed in a few per cent or more. In 25 cases, 1.3 to 2 times the area moved the energy by 0.02 eV on average (1%), and 0.19 at most. In 27 cases on nine crystalline faces, a slab half as thick again moved it by 0.01 eV on average (1%) and 0.08 at most, but on rutile TiO₂(110) the thickness moved it by up to 0.3 eV (12%).", "adsorption_energy_eV": {"r²SCAN+rVV10": -0.89, "rev-vdW-DF2": -0.81, "RPBE-D3": -0.79, "HSE06-D3": -0.91, "ωB97M-V": -0.83}, "agreement": "The 5 functionals agree on the sign. They span 0.12 eV, or 13% of r²SCAN+rVV10's value.", "log10_of_the_desorption_rate_per_s": {"about": "Only an estimate, which takes the binding energy for the barrier. Its prefactor of 1e16 per second is assumed, and could be off by two or three powers of ten. Each 0.1 eV of error in the energy is about another, and r²SCAN+rVV10 mostly binds too strongly, so the true rate is probably higher, and may lie outside the range. A reaction may come first.", "150 °C": {"r²SCAN+rVV10": 5, "range_over_the_functionals": [5, 7]}, "300 °C": {"r²SCAN+rVV10": 8, "range_over_the_functionals": [8, 9]}}, "in_r²SCAN+rVV10": {"geometry": {"about": "A bond here is a distance within 0.4 Å of the sum of two covalent radii, or 0.3 Å with H.", "binding": "No atom of it is within bonding distance of the surface. It donates 1 hydrogen bond and accepts 1 hydrogen bond.", "hydrogen_bonds_ang": [{"surface O–H···N": 1.59}, {"adsorbate N–H···O": 2.11}], "height_of_its_lowest_N_over_the_outermost_O_ang": 2.24, "its_most_changed_bonds_free_and_adsorbed_ang": {"Si–N": [[1.72, 1.755], [1.712, 1.703]], "C–N": [[1.469, 1.499], [1.468, 1.478]], "N–H": [[1.011, 1.021], [1.01, 1.01]]}, "largest_move_in_the_slab_but_for_H_ang": {"O": 0.34}, "shortest_distance_to_its_periodic_images_ang": 4.43}, "parts_of_the_energy_eV": {"straining_the_slab": 0.38, "straining_the_adsorbate": 0.17, "between_its_periodic_images_without_the_slab": -0.01, "joining_the_two_in_those_shapes": -1.43}, "rVV10's_term_within_the_whole_eV": -0.49, "bader_charges_e": {"net_on_the_adsorbate's_atoms": 0.11, "at_its_closest_bonds_before_and_after": {"surface H (which had bonds to 1 O)": [0.64, 0.63], "adsorbate N (which had bonds to 1 C, 1 H and 1 Si)": [-1.55, -1.53], "adsorbate H (which had bonds to 1 N)": [0.36, 0.41], "surface O (which had bonds to 1 H and 1 Si)": [-1.5, -1.51]}}, "dipole_of_the_free_adsorbate_debye": 1.26, "shift_of_the_vacuum_level_on_adsorption_eV": -0.48, "other_relaxed_structures": [{"binding": "No atom of it is within bonding distance of the surface, and it has no ordinary hydrogen bond.", "energy_from_the_same_zero_eV": -0.63}], "structure": {"about": "In Å, from the slab's nearest atom, with z along the outward normal.", "cell_ang": [[12.878, 0.0, 0.0], [-6.439, 11.153, 0.0], [0.0, 0.0, 33.0]], "adsorbate": ["Si -0.45 -2.02 1.75", "H -1.05 -2.85 0.67", "H -1.03 -2.45 3.04", "C 2.23 -2.53 4.09", "C 2.06 -3.06 2.66", "C 1.41 -4.44 2.69", "C 3.43 -3.16 1.98", "N 1.25 -2.10 1.88", "H 2.82 -3.22 4.70", "H 2.72 -1.56 4.08", "H 1.25 -2.42 4.56", "H 1.29 -4.82 1.67", "H 2.03 -5.15 3.25", "H 0.43 -4.41 3.17", "H 4.09 -3.82 2.55", "H 3.91 -2.18 1.92", "H 3.32 -3.57 0.97", "H 1.77 -1.68 1.12", "C -1.75 0.52 3.40", "C -0.94 0.80 2.14", "C 0.49 1.19 2.51", "C -1.61 1.93 1.35", "N -0.91 -0.41 1.24", "H -2.76 0.17 3.15", "H -1.27 -0.24 4.02", "H -1.84 1.42 4.00", "H 0.99 0.38 3.04", "H 1.07 1.43 1.62", "H 0.47 2.07 3.15", "H -2.65 1.68 1.12", "H -1.09 2.11 0.41", "H -1.60 2.85 1.93", "H -1.77 -0.45 0.71"], "nearest_atoms_of_the_slab": ["H 0.00 0.00 0.00", "O -2.94 -0.33 -1.05", "O 2.00 -1.92 -1.16", "H 0.78 1.97 -0.98", "H 1.58 -2.80 -1.03", "H -3.29 -1.25 -1.07", "O 1.22 -4.51 -0.91", "O 0.58 0.34 -0.79", "O -4.36 1.95 -0.94", "H 0.26 -4.69 -0.92", "O 1.11 2.90 -1.13", "H 3.96 -1.57 -0.90", "O -3.45 -2.99 -0.90", "O -1.72 -5.10 -1.18", "O -2.15 1.77 -2.35", "O -1.23 -2.92 -2.35", "H -1.55 4.82 -0.87", "O 4.91 -1.37 -0.87", "Si -2.47 -3.85 -1.89", "H -3.97 3.61 -1.00", "Si -3.46 0.94 -1.88", "Si 1.30 -0.63 -1.86", "O -0.60 5.01 -0.86", "Si 0.33 4.11 -1.86", "H -5.31 1.75 -0.92", "O 3.40 -4.52 -2.37", "H 6.16 -4.38 -0.99", "Si 2.15 -5.43 -1.89"]}}, "orbital_levels_from_the_vacuum_eV": {"about": "A thin slab's edges differ from a thick crystal's, and may be those of either face. An empty level within 1.2 eV of the vacuum is left out.", "r²SCAN+rVV10": {"clean_slab_over_the_whole_zone": {"highest_filled": -8.37, "lowest_empty": -1.91}, "free_adsorbate": {"highest_filled": -5.37}, "with_the_adsorbate_on_the_mesh": {"highest_filled": -5.61, "lowest_empty": -1.43, "shares_of_those_on_the_adsorbate": [0.99, 0.03]}}, "HSE06": {"clean_slab_over_the_whole_zone": {"highest_filled": -9.29, "lowest_empty": -1.64}, "free_adsorbate": {"highest_filled": -6.06}, "with_the_adsorbate_on_the_mesh": {"highest_filled": -6.29, "shares_of_those_on_the_adsorbate": [0.99]}}}, "runs_below": "They are those on the slab with its adsorbate, and any that ran out of memory. The references' had like inputs, and are left out with their warnings. The first steps were stopped after six on purpose, which the DFT code can call a failure.", "run_times": ["relaxations with a learned potential, and not DFT (180 atoms): 23 s on one shared H100.", "search for poses with the learned potential PET-MAD-S 1.6.0 and D3 (180 atoms): 3,588 s on 16 vCPUs (AMD EPYC).", "r²SCAN+rVV10 first steps from several poses in the DFT code, 3 runs (180 atoms): 213 to 547 s each on 8 vCPUs (AMD EPYC).", "r²SCAN+rVV10 relaxation, 5 runs (180 atoms): 189 to 573 s each on 8 vCPUs (AMD EPYC).", "run in the DFT code that needed more memory, 3 runs: 119 to 123 s each on 8 vCPUs (AMD EPYC).", "r²SCAN+rVV10 single point, 3 runs (180 atoms): 90 to 140 s each on 16 vCPUs (AMD EPYC).", "rev-vdW-DF2 and RPBE single points (180 atoms): 71 s on 8 vCPUs (AMD EPYC).", "HSE06 single point (180 atoms): 18 s on one H200.", "ωB97M-V single point (180 atoms): 21 s on one H200."]}